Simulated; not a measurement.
{"formula": "Cs2Lu7CCl18", "space_group": "R-3", "property": "Bader charges", "method": {"name": "r²SCAN+rVV10, with Bader's analysis of the density", "program": "our DFT code", "known_error": "In our tests on over 100 crystals, our DFT code's and VASP's mean charges of an element differed by 0.01 e in the median, and by about 0.3 e at most, in perchlorates, where our DFT code's match a calculation with all the electrons."}, "notes": ["Sites are numbered by element in the order of the structure's list, and are given only where an element's atoms differ by 0.05 e or more.", "A Bader charge is not an oxidation state: in a salt it's usually smaller, and in an alloy it also counts how the atoms share the space.", "Our own script averages the atoms' charges, and gives any maximum of the density on a bond between two like atoms of a non-metal or metalloid to those atoms.", "Electrons between the atoms, as in an electride, count as an atom's unless the density has a maximum there.", "The remaining notes are on the crystal's structure and ground state.", "Without a U, r²SCAN+rVV10 can turn an insulating oxide or halide with moments into a metal.", "r²SCAN+rVV10 can give a metal moments that are too large, or that the real one lacks, and can choose the wrong order."], "caution": "The crystal's structure or ground state is in some doubt; see the notes after the results.", "values": {"mean_charges_e": {"Cs": 0.89, "Lu": 2.01, "C": -2.38, "Cl": -0.75}, "charges_of_unlike_sites_e": {"Lu1": 2.16, "Lu2": 1.98}, "mean_basin_volumes_Å3": {"Cs": 36.4, "Lu": 13.4, "C": 19.9, "Cl": 30.0}}, "structure": {"cell": {"a": 9.684, "c": 26.853}, "sites": [["Cs", "6c", 0, 0, 0.2779], ["Lu", "3a", 0, 0, 0], ["Lu", "18f", 0.055, 0.232, 0.5521], ["C", "3b", 0, 0, 0.5], ["Cl", "18f", 0.0431, 0.2374, 0.9446], ["Cl", "18f", 0.0422, 0.2376, 0.1687], ["Cl", "18f", 0.0548, 0.2378, 0.3883]], "relaxed_in": "r²SCAN+rVV10", "starting_structure": "a calculated one from the Materials Project"}, "ground_state": {"method": "r²SCAN+rVV10", "program": "our DFT code", "energy_above_hull_meV_per_atom": 0, "magnetic_order": "ferromagnetic", "kind_of_order_is_decided_in_this_method": false}, "notes_on_the_results": {"notes": ["The remaining notes are on the crystal's structure and ground state.", "The magnetic order is undecided, since a rougher run with opposed spins, which are slight within the atomic spheres, ended near or below parallel spins and wasn't followed up.", "The ground state's Fermi level lies less than 0.1 eV above a gap of about 3.1 eV, with 1 electron between them for every 28 atoms. A functional without exact exchange, or a high symmetry, can spread out a carrier that the real crystal traps."]}, "run_times": {"this_property": ["Our DFT code, r²SCAN+rVV10 single point with Bader charges (28 atoms, 5×5×5 k-mesh, spin-polarised): 2.4 min on 16 vCPUs (AMD EPYC)."]}}